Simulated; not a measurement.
{"formula": "SiC", "crystal": "3C-SiC", "space_group": "F-43m", "property": "how much a point defect lowers the lattice thermal conductivity", "of": {"defect": "La on C's site", "site": "4c (0.25, 0.25, 0.25)", "charge": 3, "unpaired_electrons": 0, "guest's_distance_from_that_site_in_r²SCAN_Å": 0.9, "masses_amu": {"La": 138.9, "C": 12.0}, "1e20_per_cm3_as_percent_of_the_atoms": 0.1}, "series": ["Defects on C's site in 3C-SiC, at a charge of +3, as scatterers of heat", "La on C's site in 3C-SiC, at each charge, as a scatterer of heat", "La on C's site in different crystals, at a charge of +3, as a scatterer of heat"], "method": {"programs": "VASP 6.6.1 for the forces, phono3py 4.13 for three-phonon scattering and the Boltzmann equation, FourPhonon 1.3 for four-phonon scattering, and our own scripts for the sum over the three lowest branches, isotope scattering (by Tamura's formula), relaxations, force constants and T-matrix", "steps": ["The defect's spin and starting structure were taken from a separate search of ours in VASP, among several structures. By that search's energies in r²SCAN, set against HSE06's band edges, this is its stable charge for Fermi levels from 0.46 to 1.01 eV above the valence-band top, in a gap of 2.23 eV.", "It was relaxed in r²SCAN in supercells of 64 and 216 sites, and from r²SCAN's structure in HSE06 and in PBEsol in 64, each at that method's own lattice constants, in a uniform background charge. Since one k-point can distort a defect in the small supercell, r²SCAN relaxed it there with 4 symmetric ones, and the force that one alone then leaves was taken out of the other two methods' relaxations. Its distances and stretching constants are given for the large supercell in r²SCAN, and for the small one in the other two.", "In each of those, force constants were calculated for the guest and its first neighbours, and for any far-moved or spin-bearing atoms and their neighbours, by moves of ±0.02 Å, with symmetry used for equivalent atoms. In r²SCAN's small supercell that was done for the nearest 19 atoms, out to about the second neighbours, and every method takes the outer ones' part from there. HSE06 and PBEsol take the change from the small supercell to the large one from r²SCAN. Further out, to about 8 Å, the change in the force constants comes from the defect's strain and the pure crystal's third-order constants.", "Each phonon's rate of scattering is the T-matrix's, which holds to all orders for one defect in an endless crystal (after Mingo and others, 2010). It's averaged over the defect's orientations, multiplied by the concentration, and added to the phonon's other rates. A rate that is given for a frequency is a weighted mean over the phonons within about 12% of it, each scaled to it as the fourth power (or within about 20% and as the square, for the pure crystal's). So near a sharp resonance it can be far from the rate at that very frequency. Mass and bonds interfere, so their separate parts don't add up to the whole. A resonance here is a frequency at which one scattering channel's phase shift rises through an odd multiple of π/2, where that channel scatters as strongly as it can. It may be sharp or very broad, and is counted only if the shift goes on by at least 0.1π before it falls back. The shifts are found with the crystal's spectrum smoothed over about 0.2% of its highest frequency, so a resonance that needs a sharper feature of that spectrum, such as a flat band's edge, isn't counted. In 200 tests on coarser grids of frequencies and wavevectors, 96% gave the same result within 3%. In the others the lowest resonance moved by up to 60%, or was found on only one grid.", "The pure crystal was relaxed in each method, at 0 K and with no thermal expansion. HSE06's was relaxed in r²SCAN with the hybrid's change in the forces and stress added, as found in a supercell of 64 atoms.", "Its harmonic force constants come from moving each atom by ±0.02 Å, in r²SCAN in a supercell of 216 atoms. HSE06's and PBEsol's are those, plus the method's own difference from r²SCAN in 64 atoms. Each supercell has one k-point, away from Γ, and a cutoff of 420 eV. The dipoles' long-range part has VASP's Born charges in PBEsol, and the electronic permittivity in r²SCAN from our DFT code. It's multiplied by 1.02 in HSE06 and 0.92 in PBEsol, as fitted to their distant force constants.", "Its third- and fourth-order constants were fitted to the forces in small, randomly shaken supercells, in r²SCAN and in PBEsol. HSE06 has no fit of its own. It takes r²SCAN's, with the third order multiplied by 1.02, the ratio of the two methods' cubic forces in one shaken supercell.", "The conductivity is the lattice's alone, with three-phonon, four-phonon and natural isotope scattering, and is a mean over directions unless one is named. Relaxation times were summed over a mesh of 29,791 wavevectors, except in the three lowest branches, which our own script summed over 6,000 distinct ones that crowd towards Γ. There the three- and four-phonon rates are interpolated, with the three-phonon ones near Γ calculated on meshes two and four times as fine. For longer waves than were calculated, both are taken to fall as the square of the frequency. What the full solution of the Boltzmann equation adds to the relaxation times' result was taken from a mesh of 9,261 wavevectors, and the tunnelling between branches was added."], "known_error": "This method missed our pass mark against measurements at 300 K. For 11 impurities that give few free carriers, r²SCAN's added thermal resistivity is typically off by a factor of 1.6, either way, where the mark was 1.5. The worst three are off by 2.5 to 3, and the conductivity itself typically by 22%. Of 21 pairs of their samples that differ clearly, 15 are in the right order. A twelfth impurity gave no result. It's much worse for dopants that give free carriers. For five in Si, 3C-SiC and GaN, the measured added resistivity is typically four times r²SCAN's, and can be far more, probably because the carriers' own scattering is left out. So these values aren't those of a crystal with that many free carriers. The change in the force constants is cut off beyond the nearest atoms, in every method alike. Against r²SCAN's own forces for a frozen sound wave, on ten dopants, that put the bonds' part of the scattering off by about 10% in the middle of the acoustic band, and by a typical factor of 1.5 (2.7 at worst) at the lowest frequencies tested, either way. Against published calculations of 12 defects, r²SCAN's added resistivity is within 40% for nine. For three shallow dopants it's about two to four times smaller than theirs, which we haven't explained."}, "results": {"r²SCAN": {"mean_conductivity_at_300_K_without_free_carriers_W_per_m_K": {"pure": 477, "1e17 per cm³": 472, "1e18 per cm³": 438, "1e19 per cm³": 306, "1e20 per cm³": 113, "1e21 per cm³": 27.5}, "defects_per_cm3_that_lower_it_by": {"a tenth": 1.3e+18, "half": 2.1e+19}, "with_1e20_defects_per_cm3": {"fall_at_300_K_percent": 76, "added_thermal_resistivity_at_300_K_m_K_per_kW": 6.8, "conductivity_at_300_K_with_part_of_the_scattering_W_per_m_K": {"the change of mass alone": 163, "the change of the bonds alone": 172}, "other_conductivities_W_per_m_K": {"at 200 K": {"pure": 921, "with_defects": 140}, "at 400 K": {"pure": 317, "with_defects": 97.8}, "at 600 K": {"pure": 190, "with_defects": 78.3}, "with boundaries that limit free paths to 20 nm, at 300 K": {"pure": 37.9, "with_defects": 24.5}, "with boundaries that limit free paths to 100 nm, at 300 K": {"pure": 115, "with_defects": 44.7}, "with boundaries that limit free paths to 1000 nm, at 300 K": {"pure": 282, "with_defects": 62.9}}, "below_which_half_of_the_heat_is_carried_by_relaxation_times_at_300_K": {"frequency_THz": {"pure": 5.7}, "free_path_nm": {"pure": 470}}, "mean_scattering_rates_of_phonons_at_300_K_per_ns": {"2 THz": {"by_the_defects": 4.5, "by_their_mass_alone": 1.9, "by_their_bonds_alone": 0.52, "in_the_pure_crystal": 1.9}, "3 THz": {"by_the_defects": 690, "by_their_mass_alone": 17, "by_their_bonds_alone": 3.8, "in_the_pure_crystal": 9.2}, "4 THz": {"by_the_defects": 330, "by_their_mass_alone": 180, "by_their_bonds_alone": 28, "in_the_pure_crystal": 8.1}, "6 THz": {"by_the_defects": 110, "by_their_mass_alone": 230, "by_their_bonds_alone": 190, "in_the_pure_crystal": 25}, "8 THz": {"by_the_defects": 210, "by_their_mass_alone": 75, "by_their_bonds_alone": 220, "in_the_pure_crystal": 28}, "12 THz": {"by_the_defects": 210, "by_their_mass_alone": 76, "by_their_bonds_alone": 200, "in_the_pure_crystal": 100}}}, "lowest_resonance": {"frequency_THz": 3.0}, "the_guest's_neighbours": [{"to": "2 Si", "distance_Å": 2.5, "stretching_constant_eV_per_Å2": 13.5}, {"to": "4 C", "stretching_constant_eV_per_Å2": 3.7}, {"to": "2 Si", "distance_Å": 2.81, "stretching_constant_eV_per_Å2": 7.3}], "C's_neighbours_in_the_pure_crystal": [{"to": "4 Si", "distance_Å": 1.89, "stretching_constant_eV_per_Å2": 10.0}], "principal_stiffnesses_against_moving_that_atom_alone_eV_per_Å2": {"La": [8.9, 22.0, 30.3], "C in the pure crystal": [25.4, 25.4, 25.4]}}, "HSE06": {"mean_conductivity_at_300_K_without_free_carriers_W_per_m_K": {"pure": 517, "1e17 per cm³": 511, "1e18 per cm³": 473, "1e19 per cm³": 320, "1e20 per cm³": 113, "1e21 per cm³": 27.6}, "defects_per_cm3_that_lower_it_by": {"a tenth": 1.2e+18, "half": 1.9e+19}, "with_1e20_defects_per_cm3": {"fall_at_300_K_percent": 78, "added_thermal_resistivity_at_300_K_m_K_per_kW": 6.9, "conductivity_at_300_K_with_part_of_the_scattering_W_per_m_K": {"the change of mass alone": 168, "the change of the bonds alone": 171}, "other_conductivities_W_per_m_K": {"at 200 K": {"pure": 986, "with_defects": 139}, "at 400 K": {"pure": 344, "with_defects": 98.9}, "at 600 K": {"pure": 207, "with_defects": 80.1}, "with boundaries that limit free paths to 20 nm, at 300 K": {"pure": 39.1, "with_defects": 25.0}, "with boundaries that limit free paths to 100 nm, at 300 K": {"pure": 121, "with_defects": 45.8}, "with boundaries that limit free paths to 1000 nm, at 300 K": {"pure": 305, "with_defects": 64.0}}, "below_which_half_of_the_heat_is_carried_by_relaxation_times_at_300_K": {"frequency_THz": {"pure": 5.8}, "free_path_nm": {"pure": 510}}, "mean_scattering_rates_of_phonons_at_300_K_per_ns": {"2 THz": {"by_the_defects": 5.3, "by_their_mass_alone": 1.9, "by_their_bonds_alone": 0.59, "in_the_pure_crystal": 1.9}, "3 THz": {"by_the_defects": 660, "by_their_mass_alone": 17, "by_their_bonds_alone": 4.7, "in_the_pure_crystal": 8.5}, "4 THz": {"by_the_defects": 320, "by_their_mass_alone": 170, "by_their_bonds_alone": 66, "in_the_pure_crystal": 7.4}, "6 THz": {"by_the_defects": 120, "by_their_mass_alone": 230, "by_their_bonds_alone": 170, "in_the_pure_crystal": 22}, "8 THz": {"by_the_defects": 220, "by_their_mass_alone": 76, "by_their_bonds_alone": 230, "in_the_pure_crystal": 28}, "12 THz": {"by_the_defects": 210, "by_their_mass_alone": 75, "by_their_bonds_alone": 210, "in_the_pure_crystal": 91}}}, "lowest_resonance": {"frequency_THz": 2.8}, "the_guest's_neighbours": [{"to": "2 Si", "distance_Å": 2.5, "stretching_constant_eV_per_Å2": 14.1}, {"to": "4 C", "distance_Å": 2.59, "stretching_constant_eV_per_Å2": 3.6}, {"to": "2 Si", "distance_Å": 2.79, "stretching_constant_eV_per_Å2": 7.8}], "C's_neighbours_in_the_pure_crystal": [{"to": "4 Si", "distance_Å": 1.88, "stretching_constant_eV_per_Å2": 10.5}], "principal_stiffnesses_against_moving_that_atom_alone_eV_per_Å2": {"La": [9.0, 22.5, 31.5], "C in the pure crystal": [26.1, 26.1, 26.1]}}, "PBEsol": {"mean_conductivity_at_300_K_without_free_carriers_W_per_m_K": {"pure": 463, "1e17 per cm³": 458, "1e18 per cm³": 424, "1e19 per cm³": 291, "1e20 per cm³": 105, "1e21 per cm³": 26.1}, "defects_per_cm3_that_lower_it_by": {"a tenth": 1.3e+18, "half": 2e+19}, "with_1e20_defects_per_cm3": {"fall_at_300_K_percent": 77, "added_thermal_resistivity_at_300_K_m_K_per_kW": 7.4, "conductivity_at_300_K_with_part_of_the_scattering_W_per_m_K": {"the change of mass alone": 154, "the change of the bonds alone": 158}, "other_conductivities_W_per_m_K": {"at 200 K": {"pure": 892, "with_defects": 131}, "at 400 K": {"pure": 306, "with_defects": 90.5}, "at 600 K": {"pure": 182, "with_defects": 72.4}, "with boundaries that limit free paths to 20 nm, at 300 K": {"pure": 37.5, "with_defects": 23.8}, "with boundaries that limit free paths to 100 nm, at 300 K": {"pure": 113, "with_defects": 43.0}, "with boundaries that limit free paths to 1000 nm, at 300 K": {"pure": 279, "with_defects": 60.0}}, "below_which_half_of_the_heat_is_carried_by_relaxation_times_at_300_K": {"frequency_THz": {"pure": 5.5}, "free_path_nm": {"pure": 510}}, "mean_scattering_rates_of_phonons_at_300_K_per_ns": {"2 THz": {"by_the_defects": 6.0, "by_their_mass_alone": 2.2, "by_their_bonds_alone": 0.61}, "3 THz": {"by_the_defects": 590, "by_their_mass_alone": 23, "by_their_bonds_alone": 4.6, "in_the_pure_crystal": 8.7}, "4 THz": {"by_the_defects": 270, "by_their_mass_alone": 270, "by_their_bonds_alone": 43, "in_the_pure_crystal": 7.2}, "6 THz": {"by_the_defects": 130, "by_their_mass_alone": 170, "by_their_bonds_alone": 170, "in_the_pure_crystal": 25}, "8 THz": {"by_the_defects": 210, "by_their_mass_alone": 71, "by_their_bonds_alone": 210, "in_the_pure_crystal": 32}, "12 THz": {"by_the_defects": 220, "by_their_mass_alone": 90, "by_their_bonds_alone": 210, "in_the_pure_crystal": 100}}}, "lowest_resonance": {"frequency_THz": 2.8}, "the_guest's_neighbours": [{"to": "2 Si", "distance_Å": 2.52, "stretching_constant_eV_per_Å2": 12.9}, {"to": "4 C"}, {"to": "2 Si", "distance_Å": 2.8, "stretching_constant_eV_per_Å2": 7.1}], "C's_neighbours_in_the_pure_crystal": [{"to": "4 Si", "distance_Å": 1.89, "stretching_constant_eV_per_Å2": 10.1}], "principal_stiffnesses_against_moving_that_atom_alone_eV_per_Å2": {"La": [8.0, 20.9, 28.7], "C in the pure crystal": [24.3, 24.3, 24.3]}}}, "structure": {"host": {"cell_in_Å": {"r²SCAN": {"a": 4.354}, "HSE06": {"a": 4.344}, "PBEsol": {"a": 4.358}}, "sites_in_r²SCAN": [["Si", "4a", 0.0, 0.0, 0.0], ["C", "4c", 0.25, 0.25, 0.25]], "starting_structure": "a measured one from the Crystallography Open Database"}, "the_guest's_place_in_r²SCAN_as_fractions_of_the_cell": [0.457, 0.25, 0.25], "nearby_atoms_in_r²SCAN_in_Å_from_the_guest_with_x_along_a_and_y_in_the_plane_of_a_and_b": [["La", 0.0, 0.0, 0.0], ["Si", 0.69, 1.7, -1.7], ["Si", 0.69, -1.7, 1.7], ["C", 1.36, 2.22, -0.03], ["C", 1.36, -0.03, 2.22], ["C", 1.36, -2.22, 0.03], ["C", 1.36, 0.03, -2.22], ["Si", -2.29, -1.15, -1.15], ["Si", -2.29, 1.15, 1.15], ["Si", 2.47, 1.1, 1.1], ["Si", 2.47, -1.1, -1.1], ["C", -0.91, -2.09, -2.09], ["C", -0.91, 2.09, 2.09], ["C", -0.94, 2.25, -2.25], ["C", -0.94, -2.25, 2.25]]}, "notes": {"on all the methods": ["These values are for this defect alone, spread at random, with no clusters or precipitates. The higher concentrations may be far more than the crystal can dissolve.", "A charged defect comes with free carriers or with other defects that balance its charge, and their own scattering is left out, as is any heat that carriers conduct. For a shallow dopant, the free carriers can scatter more than the dopant does.", "The charge's pull on the ions is included only within the supercell. In 16 tests in r²SCAN, carrying it on to 11 Å by Coulomb's law typically raised the added resistivity by about 10% (from −4 to +21%), so it's probably a little low here, unless other charges screen that pull. The rates at the lowest frequencies typically rose by half, and at most nearly threefold, while some others fell. In 56 more tests it moved the lowest resonance by over 10% in about a tenth, and at most by a factor of two.", "In r²SCAN the guest has moved 0.9 Å off the site of the C that it replaces, so it isn't a plain substitution.", "Spin–orbit coupling is left out.", "In r²SCAN, the added resistivity at 1e20 per cm³ changes by 9.2% without the finest mesh of wavevectors, by relaxation times, and by 0.83% if the second neighbours' own force constants come from the strain alone.", "In the small supercell, one k-point leaves a force of up to 0.24 eV/Å in r²SCAN on the structure that was relaxed with several. So the defect feels its periodic images strongly there, and the other methods' differences from r²SCAN are less sure.", "The pure crystal's own force constants and scattering rates were calculated once beforehand, in 93 core-hours, which the runs below leave out.", "VASP prints its BRMIX warning once in a charged cell's first, rough run, since that starts from neutral atoms' density. That one is harmless."], "on r²SCAN": ["Left free, it lost some of the symmetry of r²SCAN's structure in the small supercell, but gained under 1 meV by that. The single k-point lacks that symmetry too and is the likely cause, so it was relaxed again with the symmetry held, and that is the structure used."]}, "run_times": ["r²SCAN relaxation in VASP, 3 runs (64 to 216 atoms): 444 to 1,378 s each on 32 vCPUs (AMD EPYC, Intel Xeon).", "r²SCAN relaxation in VASP (64 atoms): 65 s on 16 vCPUs (AMD EPYC).", "r²SCAN force constants in VASP (64 atoms): 1,431 s on 16 vCPUs (Intel Xeon).", "the change in the force constants, and the supercell's stability, 4 runs: 1 to 2 s each on 4 vCPUs (AMD EPYC, Intel Xeon).", "r²SCAN force constants in VASP, 5 runs (216 atoms): 1,219 to 1,607 s each on 32 vCPUs (AMD EPYC).", "the change in the force constants, matched between the supercells, 3 runs: 1 s each on 4 vCPUs (Intel Xeon).", "the T-matrix, and the Boltzmann equation in phono3py, 3 runs: 324 to 528 s each on 16 vCPUs (AMD EPYC, Intel Xeon).", "the scattering's phase shifts, for any resonances, 3 runs: 77 to 117 s each on 16 vCPUs (AMD EPYC, Intel Xeon).", "HSE06 relaxation in VASP (64 atoms): 377 s on 16 vCPUs (Intel Xeon).", "HSE06 force constants in VASP (64 atoms): 2,305 s on 16 vCPUs (Intel Xeon).", "PBEsol relaxation in VASP (64 atoms): 145 s on 16 vCPUs (Intel Xeon).", "PBEsol force constants in VASP (64 atoms): 375 s on 16 vCPUs (AMD EPYC)."]}